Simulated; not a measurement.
{"formula": "BaFeSi4O10", "space_group": "P4/ncc", "property": "refractive index and optical absorption", "method": {"name": "r²SCAN+U by independent particles, moved to HSE06's gap, without excitons, local fields, phonons or spin–orbit coupling", "program": "dft", "known_error": "We have no test on magnets, and in our tests on 54 other crystals with direct gaps over 1.2 eV, it missed the refractive index measured below the gap by 3% on average."}, "notes": ["In a magnet one shift for all transitions is crude, and those within an ion's own shell, which colour many such crystals, are missing.", "The onsets share the error of HSE06's gap. In our tests on 44 magnetic insulators of 3d metals, HSE06 missed the measured gap, mostly an edge of absorption, by 0.7 eV on average, and was usually too wide.", "The remaining notes are on the crystal's structure and ground state.", "In our tests on oxides, the gap in r²SCAN with a U missed measured ones by 0.5 eV on average, and was about as often too wide as too narrow.", "r²SCAN+U can choose the wrong magnetic order, or give one to a crystal that really has none."], "caution": "The crystal's structure or ground state is in some doubt; see the notes after the results.", "values": {"refractive_index_at_long_wavelengths": 1.62, "electronic_permittivity": 2.61, "refractive_index_at_589_nm": 1.63, "refractive_index_at_589_nm_by_polarisation": {"across c": 1.63, "along c": 1.65}, "birefringence_at_long_wavelengths": 0.016, "birefringence_at_589_nm": 0.019, "abbe_number": 54, "onset_of_direct_absorption_at_1_per_μm_eV": 4.91, "onset_above_band_gap_eV": 0.68, "onset_of_direct_absorption_at_10_per_μm_eV": 6.24, "direct_absorption_at_589_nm_per_μm": 0, "efficiency_of_an_ideal_solar_cell_0.5_μm_thick_by_direct_absorption_percent": 0.0}, "measured": ["Measured: refractive index 1.619 (at 589 nm, least principal value).", "Measured: refractive index 1.621 (gillespite, at 589 nm, in the basal plane).", "Measured: refractive index 1.619 (gillespite, at 589 nm, along c).", "Measured: refractive index 1.621 (at 589 nm, middle principal value).", "Measured: size of the birefringence 0.002 (gillespite, single crystal, at 589 nm)."], "structure": {"origin_choice": 2, "cell": {"a": 7.553, "c": 16.181}, "sites": [["Ba", "4b", 0.75, 0.25, 0], ["Fe", "4c", 0.25, 0.25, 0.0926], ["Si", "16g", 0.0174, 0.0666, 0.3456], ["O", "8f", 0.529, 0.471, 0.25], ["O", "16g", 0.0035, 0.2204, 0.863], ["O", "16g", 0.0236, 0.1134, 0.0902]], "relaxed_in": "r²SCAN+U (U = 2.5 eV on Fe)", "starting_structure": "a measured one from the Crystallography Open Database"}, "ground_state": {"method": "r²SCAN+U", "program": "dft", "energy_above_hull_meV_per_atom": 0, "magnetic_order": "ferromagnetic", "kind_of_order_is_decided_in_this_method": false}, "notes_on_the_results": {"notes": ["Every transition is moved up by 0.57 eV, which makes the least direct gap 4.47 eV, as in HSE06. The band gap in HSE06 is 4.22 eV, and without a phonon or the flip of a spin nothing is absorbed between the two.", "The transition across r²SCAN+U's least direct gap, at Γ, is forbidden or nearly so: its Kane energy 2|p|²/m is under 0.01 eV. The first transition at that point whose mean Kane energy is 1 eV or more lies 2.19 eV higher.", "Direct absorption that is under 1 per μm, but can still matter in a thick piece, begins at the least direct gap of 4.47 eV.", "Some polarisation reaches 1 per μm at 4.80 eV, and at 6.16 eV all of them do, a spread of 1.36 eV. By axis, it is first reached at 6.16 eV across c and 4.80 eV along c. In between, the strongest absorption falls back to 2.0 per μm, at 5.56 eV.", "Up to 11 eV, the mean ε₂, smoothed, has a peak of 0.59 at 6.6 eV.", "The remaining notes are on the crystal's structure and ground state.", "The magnetic order is undecided, since the lowest states are too close to rank with confidence.", "The gap depends on the order: in r²SCAN+U and on the same k-points, another state, with opposed spins and no net moment, has a gap that is 0.17 eV wider."]}, "run_times": {"this_property": ["HSE06 single point with band energies (64 atoms, 8 k-points, bands at 3 k-points, spin-polarised): 88 s on 32 vCPUs (AMD EPYC).", "r²SCAN+U single point with independent-particle optics, 2 runs (64 atoms, 75 k-points, spin-polarised): 2.9 min (1 k-point for the optics, 151 empty bands) and 48 min (234 empty bands) on 16 vCPUs (AMD EPYC).", "Together these used 14 vCPU-hours."]}}